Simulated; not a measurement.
{"material": "amorphous SiO₂/largely crystalline HfO₂ with an oxide layer of 50% Nb and 50% Ti", "family": "dipole layers between amorphous silica and largely crystalline hafnia", "design": {"dopant": "Nb", "codopant": "Ti", "share": 50}, "added_cations_1e14_per_cm2": {"Nb": 3.63, "Ti": 3.63}, "method": "Learned potentials made this structure. NEP89 quenched the two films, and PET-MAD relaxed them, and then, with every mass set to 25 u, melted the middle of the stack at 5000 K, held it at 3200 K for 4.5 ps, cooled it to 1400 K in 9 ps and then to 100 K, and relaxed it. r²SCAN at 500 eV (PAW, Γ point, dipole correction) then relaxed it for up to 12 steps, towards 0.12 eV/Å. Atoms tagged 0 stayed where the potentials put them, and those tagged 2 moved as one body. The undoped stacks' and crystalline oxides' values were calculated beforehand in the DFT code, with the same PAW files. A threshold shift is the vacuum step of a blank, which is the same stack with a layer of HfO₂, less this stack's.", "check_against_measurements": "This method missed its check: for six elements, differences between mean shifts were 0.32 V off, where 0.25 was allowed and predicting no change gives 0.44. That supports a large change's direction, and not its size. The other quantities are unchecked. No measured shift was compared for Nb. Measured with Ti alone, in other stacks: about +0.25 V for 1 nm of its oxide (Maeng et al., Applied Physics Letters 96, 082905, 2010).", "limits": "There is no silicon channel, gate metal or fixed charge, and the layer was put at the interface by hand. The potentials have no explicit long-range electrostatics. PET-MAD's energies favour large dipoles more than r²SCAN's do, so it probably exaggerates differences between layers. The slab's free faces can set its gap. The melt's height is fixed by an assumed volume for each oxide, which the added thickness mostly repeats.", "note": "This is one small glass. Its step scatters from glass to glass by 0.6 to 1.2 V, depending on the layer, so only the mean of many is a prediction. A state's shares are as the DFT code divides it among the atoms, and another division would give other shares.", "zero_of_the_shifts": "The blank only adds HfO₂ to HfO₂, which should shift nothing, yet its vacuum step lies 0.26 ± 0.05 V from that of the stack with no layer, for an unknown cause. So the zero of these shifts is unsure by about that much, and those from the blank were mostly more negative than the measured ones. This layer's mean shift is negative from the blank and positive from the stack with no layer, so the calculation doesn't show which way it moves a threshold.", "threshold_shift_of_all_cells_V": {"mean": -0.101, "standard_error": 0.06, "cells": 127, "mean_from_the_stack_with_no_layer": 0.162}, "r2SCAN": {"vacuum_step_hafnia_less_silica_eV": -2.483, "slab_gap_eV": 2.598, "highest_filled_state_shares": {"Si": 0.05, "O": 0.95, "Hf": 0.0, "Ti": 0.0, "Nb": 0.0}, "lowest_empty_state_shares": {"Si": 0.0, "O": 0.23, "Hf": 0.06, "Ti": 0.57, "Nb": 0.13}, "threshold_shift_V": 0.4, "largest_force_left_eV_per_angstrom": 0.091, "dopants": {"Nb": {"effective_coordination_number": 5.08, "oxygen_bond_angstrom": 1.952, "share_of_its_oxygens_on_Si": 0.24, "share_of_its_oxygens_on_Hf": 0.67}, "Ti": {"effective_coordination_number": 4.65, "oxygen_bond_angstrom": 1.899, "share_of_its_oxygens_on_Si": 0.29, "share_of_its_oxygens_on_Hf": 0.67}}, "Si_O_Si_bridges": 43, "oxygens_on_one_Si": 11, "O_O_bonds": 0}, "structure_from_the_learned_potentials": {"cell_angstrom": [10.5, 10.5, 29.0], "elements": "Si Si Si O O Si O Si O O O O O Si O Si O Si O O O Si O O Si O O O O O Si Si Si O Si Si O Si O O O O Si O Si O O O O O Si Si O O O Si Si O O O Si O O Si O O O O O O O O Hf O O O Hf O O O O O O O O O O O Hf Hf O O O O Hf O Hf Hf Hf Hf Hf O O O O Hf O Hf O Hf Hf O O O O Hf O O Hf O Hf Hf Hf O O Hf Hf O Hf Hf O O O O Hf O O O O O O O O O O O O O Ti O O Ti O O Ti O Nb Nb O O Ti O O O O O Nb O O Nb", "tags": "10000010011110101010001000001111110011000001101000111111111011110110100012221221221222211111122111212121121212221121112221122111221221211122122111111111111111111111111111", "positions_angstrom": [[5.988, 6.51, 13.34], [4.351, 6.326, 8.777], [2.448, 8.462, 7.928], [2.838, 4.144, 6.088], [7.627, 9.33, 5.23], [5.653, 1.527, 7.677], [5.092, 0.808, 8.989], [7.677, 0.293, 5.925], [6.146, 0.677, 6.358], [2.129, 5.63, 14.809], [6.035, 7.943, 12.644], [4.054, 6.172, 10.38], [2.293, 6.512, 12.214], [7.079, 5.138, 6.03], [7.505, 9.521, 11.228], [1.261, 4.443, 6.338], [2.262, 4.352, 10.364], [0.442, 7.311, 6.279], [5.104, 8.989, 10.254], [1.574, 8.473, 6.545], [0.241, 3.421, 5.537], [9.214, 2.897, 5.853], [7.988, 3.568, 10.983], [8.537, 1.519, 5.194], [8.112, 7.9, 5.86], [5.745, 7.101, 8.619], [7.882, 7.853, 7.481], [10.353, 6.924, 7.73], [10.414, 3.407, 10.104], [10.194, 10.031, 11.324], [0.112, 7.387, 9.261], [9.018, 8.937, 11.321], [7.779, 5.146, 11.323], [0.35, 5.99, 10.029], [7.291, 6.694, 8.47], [4.309, 4.074, 6.767], [1.716, 0.565, 12.699], [5.953, 9.232, 11.642], [3.362, 9.729, 8.276], [4.557, 2.524, 7.079], [8.149, 4.062, 5.469], [8.451, 0.153, 7.342], [8.473, 1.536, 8.211], [9.364, 8.12, 9.953], [4.161, 10.177, 9.645], [7.405, 5.312, 7.622], [1.424, 8.329, 9.202], [3.285, 7.091, 7.842], [7.002, 2.208, 8.281], [9.685, 7.836, 5.426], [3.076, 1.416, 15.197], [9.268, 2.551, 10.815], [7.746, 6.112, 9.99], [3.662, 4.348, 12.557], [9.858, 1.93, 12.193], [0.137, 0.51, 12.541], [3.405, 0.099, 12.521], [8.926, 1.372, 9.747], [9.955, 10.326, 13.876], [4.376, 4.826, 8.201], [3.093, 5.298, 11.363], [6.418, 5.419, 12.202], [3.768, 1.084, 13.812], [0.875, 4.532, 9.559], [0.984, 4.418, 7.958], [3.221, 0.202, 10.843], [3.188, 8.977, 13.13], [9.368, 2.627, 7.451], [4.455, 6.357, 13.979], [7.318, 6.586, 5.296], [1.026, 5.926, 5.7], [5.529, 4.662, 5.841], [1.309, 10.094, 19.715], [3.827, 6.545, 21.984], [6.314, 1.298, 23.743], [3.827, 10.044, 21.985], [9.278, 4.611, 18.452], [6.356, 6.545, 21.786], [1.109, 6.541, 21.807], [5.198, 10.016, 18.22], [6.313, 4.796, 23.74], [3.514, 1.291, 23.803], [7.852, 4.619, 16.795], [8.754, 8.292, 23.806], [1.068, 4.791, 23.763], [6.314, 8.301, 23.736], [9.083, 3.038, 21.991], [8.175, 1.629, 16.504], [6.534, 9.908, 19.701], [9.263, 8.665, 18.233], [5.196, 4.838, 20.033], [10.431, 4.734, 20.148], [5.503, 1.348, 20.024], [6.356, 10.052, 21.782], [2.366, 6.542, 23.386], [6.87, 6.232, 14.681], [3.875, 8.395, 18.327], [1.463, 4.35, 16.299], [10.201, 1.29, 22.286], [6.838, 3.096, 16.04], [7.607, 10.043, 23.371], [10.422, 8.365, 20.126], [1.11, 10.043, 21.805], [2.478, 4.67, 19.884], [5.896, 6.557, 17.812], [2.365, 3.04, 23.386], [1.106, 8.204, 14.635], [10.198, 4.789, 22.289], [9.134, 6.766, 15.27], [7.606, 6.542, 23.373], [2.365, 10.042, 23.387], [9.083, 10.04, 21.989], [0.049, 2.925, 17.892], [7.78, 8.311, 19.792], [6.358, 3.041, 21.783], [1.293, 2.928, 19.677], [2.699, 3.041, 18.061], [8.256, 2.698, 18.906], [7.606, 3.039, 23.372], [3.514, 8.292, 23.802], [4.945, 4.794, 22.267], [6.539, 3.222, 19.741], [6.745, 6.622, 19.648], [1.111, 3.036, 21.804], [3.829, 3.043, 21.987], [1.39, 6.626, 19.553], [4.032, 1.267, 18.333], [9.893, 9.094, 16.205], [4.944, 8.296, 22.265], [4.946, 1.294, 22.266], [5.236, 3.639, 14.932], [1.07, 8.293, 23.763], [8.752, 4.789, 23.804], [3.247, 6.488, 18.575], [10.199, 8.292, 22.288], [7.742, 4.889, 19.868], [7.792, 3.552, 14.38], [8.207, 0.008, 18.745], [1.07, 1.294, 23.763], [8.756, 1.288, 23.805], [7.565, 8.453, 16.873], [9.084, 6.542, 21.994], [3.513, 4.794, 23.801], [9.144, 8.084, 12.716], [8.664, 6.602, 18.164], [10.344, 4.259, 15.115], [0.018, 1.323, 20.188], [5.248, 8.208, 20.053], [3.757, 4.414, 14.41], [1.847, 0.419, 15.645], [0.696, 5.423, 17.823], [7.412, 6.773, 16.561], [2.668, 10.09, 18.048], [2.503, 2.973, 15.083], [9.226, 1.395, 17.925], [5.152, 10.395, 12.372], [1.405, 9.262, 16.498], [2.688, 7.336, 13.833], [8.97, 5.39, 12.479], [0.852, 7.981, 17.925], [9.791, 8.58, 14.396], [0.138, 10.451, 18.029], [2.545, 8.398, 19.919], [3.567, 4.875, 16.615], [4.196, 1.351, 16.367], [2.597, 1.288, 19.875], [3.856, 4.657, 18.443], [5.397, 3.148, 18.032], [3.054, 8.267, 16.333], [8.869, 5.071, 14.346]]}, "structure_after_r2SCAN": {"cell_angstrom": [10.5, 10.5, 29.0], "elements": "Si Si Si O O Si O Si O O O O O Si O Si O Si O O O Si O O Si O O O O O Si Si Si O Si Si O Si O O O O Si O Si O O O O O Si Si O O O Si Si O O O Si O O Si O O O O O O O O Hf O O O Hf O O O O O O O O O O O Hf Hf O O O O Hf O Hf Hf Hf Hf Hf O O O O Hf O Hf O Hf Hf O O O O Hf O O Hf O Hf Hf Hf O O Hf Hf O Hf Hf O O O O Hf O O O O O O O O O O O O O Ti O O Ti O O Ti O Nb Nb O O Ti O O O O O Nb O O Nb", "tags": "10000010011110101010001000001111110011000001101000111111111011110110100012221221221222211111122111212121121212221121112221122111221221211122122111111111111111111111111111", "positions_angstrom": [[6.022, 6.745, 13.216], [4.351, 6.326, 8.777], [2.448, 8.462, 7.928], [2.838, 4.144, 6.088], [7.627, 9.33, 5.23], [5.653, 1.527, 7.677], [5.112, 0.821, 8.99], [7.677, 0.293, 5.925], [6.146, 0.677, 6.358], [2.164, 5.94, 14.694], [6.125, 8.202, 12.608], [4.047, 6.249, 10.364], [2.283, 6.716, 12.131], [7.079, 5.138, 6.03], [7.521, 9.726, 11.096], [1.261, 4.443, 6.338], [2.196, 4.456, 10.382], [0.442, 7.311, 6.279], [5.075, 9.042, 10.255], [1.574, 8.473, 6.545], [0.241, 3.421, 5.537], [9.214, 2.897, 5.853], [7.921, 3.669, 10.991], [8.537, 1.519, 5.194], [8.112, 7.9, 5.86], [5.745, 7.101, 8.619], [7.882, 7.853, 7.481], [10.353, 6.924, 7.73], [10.322, 3.526, 10.061], [10.228, 10.189, 11.233], [0.095, 7.45, 9.238], [9.025, 9.125, 11.199], [7.778, 5.258, 11.281], [0.304, 6.071, 10.033], [7.291, 6.694, 8.47], [4.309, 4.074, 6.767], [1.713, 0.742, 12.609], [5.984, 9.44, 11.556], [3.362, 9.729, 8.276], [4.557, 2.524, 7.079], [8.149, 4.062, 5.469], [8.451, 0.153, 7.342], [8.473, 1.536, 8.211], [9.365, 8.26, 9.874], [4.147, 10.218, 9.608], [7.405, 5.312, 7.622], [1.43, 8.353, 9.202], [3.285, 7.091, 7.842], [7.002, 2.208, 8.281], [9.685, 7.836, 5.426], [3.135, 1.751, 14.971], [9.199, 2.663, 10.778], [7.814, 6.201, 9.957], [3.662, 4.532, 12.499], [9.835, 2.09, 12.149], [0.142, 0.692, 12.438], [3.421, 0.325, 12.387], [8.896, 1.438, 9.76], [9.913, 10.55, 13.764], [4.376, 4.826, 8.201], [3.031, 5.447, 11.325], [6.412, 5.622, 12.113], [3.783, 1.435, 13.568], [0.826, 4.616, 9.541], [0.984, 4.418, 7.958], [3.185, 0.327, 10.739], [3.251, 9.227, 13.024], [9.368, 2.627, 7.451], [4.489, 6.614, 13.832], [7.318, 6.586, 5.296], [1.026, 5.926, 5.7], [5.529, 4.662, 5.841], [1.434, 10.466, 19.44], [3.948, 6.96, 21.711], [6.435, 1.714, 23.47], [3.948, 10.46, 21.713], [9.38, 5.005, 18.211], [6.477, 6.96, 21.513], [1.23, 6.956, 21.534], [5.315, 10.405, 17.946], [6.434, 5.211, 23.467], [3.636, 1.706, 23.531], [7.975, 4.948, 16.531], [8.875, 8.708, 23.533], [1.19, 5.207, 23.49], [6.435, 8.716, 23.463], [9.204, 3.453, 21.719], [8.32, 1.951, 16.3], [6.639, 10.306, 19.43], [9.355, 9.037, 18.014], [5.316, 5.222, 19.787], [10.546, 5.128, 19.894], [5.616, 1.744, 19.762], [6.477, 10.467, 21.509], [2.487, 6.957, 23.114], [6.918, 6.468, 14.542], [3.982, 8.79, 18.046], [1.516, 4.655, 16.132], [10.322, 1.705, 22.014], [6.93, 3.384, 15.859], [7.728, 10.458, 23.098], [10.526, 8.776, 19.874], [1.231, 10.458, 21.533], [2.603, 5.08, 19.629], [5.96, 6.865, 17.595], [2.486, 3.456, 23.113], [1.118, 8.508, 14.44], [10.319, 5.205, 22.016], [9.168, 7.066, 15.142], [7.728, 6.958, 23.1], [2.486, 10.457, 23.114], [9.204, 10.456, 21.717], [0.183, 3.331, 17.638], [7.878, 8.707, 19.56], [6.479, 3.456, 21.511], [1.418, 3.328, 19.422], [2.832, 3.432, 17.837], [8.377, 3.093, 18.657], [7.727, 3.454, 23.1], [3.635, 8.707, 23.53], [5.066, 5.21, 21.994], [6.664, 3.613, 19.479], [6.856, 7.016, 19.399], [1.232, 3.451, 21.531], [3.95, 3.458, 21.715], [1.518, 7.014, 19.297], [4.134, 1.647, 18.083], [9.964, 9.404, 16.046], [5.065, 8.711, 21.992], [5.067, 1.71, 21.994], [5.315, 3.89, 14.787], [1.191, 8.709, 23.491], [8.874, 5.204, 23.531], [3.345, 6.893, 18.302], [10.32, 8.708, 22.016], [7.854, 5.278, 19.618], [7.843, 3.79, 14.183], [8.334, 0.382, 18.512], [1.191, 1.709, 23.491], [8.877, 1.704, 23.532], [7.598, 8.814, 16.664], [9.205, 6.957, 21.721], [3.634, 5.209, 23.529], [9.132, 8.272, 12.598], [8.729, 6.983, 17.943], [10.399, 4.541, 14.971], [0.119, 1.737, 19.903], [5.358, 8.61, 19.779], [3.852, 4.705, 14.3], [1.897, 0.77, 15.418], [0.78, 5.835, 17.597], [7.488, 7.134, 16.34], [2.779, 10.465, 17.778], [2.566, 3.3, 14.941], [9.375, 1.766, 17.708], [5.183, 10.634, 12.231], [1.468, 9.61, 16.242], [2.713, 7.604, 13.715], [8.983, 5.58, 12.387], [0.985, 8.384, 17.723], [9.778, 8.81, 14.241], [0.264, 10.839, 17.769], [2.677, 8.796, 19.67], [3.702, 5.236, 16.387], [4.265, 1.673, 16.13], [2.705, 1.67, 19.62], [3.99, 5.077, 18.194], [5.534, 3.523, 17.769], [3.126, 8.608, 16.058], [8.896, 5.321, 14.25]]}, "run_times": ["melt and quench of 2 cells with the learned potential PET-MAD, 64 runs (170 atoms): 3,146 to 6,176 s each on 4 vCPUs (AMD EPYC, Intel Xeon).", "r²SCAN relaxation, 128 runs (170 atoms): 121 to 944 s each on 16 vCPUs (AMD EPYC, Intel Xeon).", "HSE06 single point, 4 runs (170 atoms): 525 to 1,645 s each on 16 vCPUs (AMD EPYC, Intel Xeon)."]}